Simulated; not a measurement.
{"formula": "Ca2P2S6", "space_group": "P2_1/c", "property": "point defect", "of": {"defect": "F on S's site", "site": ["S", "4e", 0.0797, 0.1937, 0.9324]}, "method": {"name": "r²SCAN supercell at one k-point, searched from several starting structures in PBEsol, corrected for its size, and set against HSE06's band edges", "program": "VASP 6.6.1, with our DFT code for the band edges and the permittivity, and pydefect 0.10.1 for the correction", "known_error": "Twenty donors' levels were 0.15 eV from measured ones on average, but the seven deeper than 0.1 eV were 0.4 off and the worst 1.4; formation energies were 0.5 eV off for Schottky and Frenkel pairs, nearly all in halides, and a like calculation of neutral oxygen vacancies was 0.8 eV off."}, "notes": ["The remaining notes are on the crystal's structure and ground state.", "The gap in r²SCAN is typically 20 to 30% too narrow, by our tests."], "caution": "Some of these results are doubtful; see the notes after them.", "structure": {"cell": {"a": 6.575, "b": 7.316, "c": 11.135, "beta": 124.07}, "sites": [["Ca", "4e", 0.2134, 0.1193, 0.2525], ["P", "4e", 0.1351, 0.6087, 0.0659], ["S", "4e", 0.0797, 0.1937, 0.9324], ["S", "4e", 0.2748, 0.6933, 0.9531], ["S", "4e", 0.3832, 0.0067, 0.7592]], "relaxed_in": "r²SCAN", "starting_structure": "a calculated one from the Materials Project"}, "values": {"host_band_gap_eV": 4.22, "stable_charges": [1, -1], "further_charges_may_be_stable": true, "transition_levels": [{"charges": "+1/-1", "above_valence_band_eV": 1.9, "below_conduction_band_eV": 2.33}], "formation_energy_with_fermi_level_at_valence_band_top_eV": {"+1": -0.3, "-1": 3.49}, "formation_energy_with_fermi_level_in_mid_gap_eV": 1.37, "growth_for_these_energies": {"favours_the_defect": "most", "chemical_potentials_from_elements_at_0_K_eV": {"F": -3.77, "S": -0.32}, "in_equilibrium_with": ["solid CaF₂ from the Materials Project", "solid PS (structure by analogy)"]}}, "ground_state": {"method": "r²SCAN", "program": "our DFT code", "energy_above_hull_meV_per_atom": 0, "magnetic_order": "none"}, "notes_on_the_results": {"notes": ["Charges from +1 to −1 were calculated, in a supercell of 60 atoms whose images lie 9.8 Å apart. There, at one mean-value k-point, away from Γ, VASP relaxed eleven defect structures with PBEsol, and then, with r²SCAN, the best at each charge that the defect held. A relaxation stops, often at its first step in the second functional, once it is predicted to gain under 4 meV more in the first or 8 meV in the second, and that gain is counted. One that runs out of steps may have up to 50 meV left. The size correction (after Kumagai and Oba) uses a static permittivity of 8.8 to 11.6 by axis. Of three sites it is on the one that is lowest at a charge of +1, by 0.07 and 0.07 eV in PBEsol. Its other charges were started only there, and on another site its levels may differ.", "Aligned by the mean electrostatic potential, HSE06's valence-band top lies 0.41 eV below r²SCAN's, and its conduction-band bottom 0.27 eV above r²SCAN's, whose gap is 3.54 eV with the supercell's settings. Unless it is said below, a deep level stays put while those edges move, so its depth changes by that edge's shift.", "The level (+1/−1) takes more than one electron at once, but there the charge 0 lies 0.01 eV higher with its hole self-trapped (and its self-interaction taken out), so near that a negative U isn't shown.", "At a charge of +1, it has 1 P at 1.65 Å, where S had 1 P at 2.03 Å, and lies 0.6 Å off the site. At a charge of −1, it has 2 Ca at 2.13 to 2.17 Å, where S had 1 P at 2.03 Å (of which 1 P is now 2.95 Å away), and lies 1.2 Å off the site, and one Ca atom has moved 0.7 Å towards the defect's site.", "The following capture's numbers are only for information, and aren't settled, since one of its two states is never stable. At a charge of 0 the defect can capture an electron from the conduction-band bottom, which frees 2.34 eV. The atoms then move, by 5.2 amu^½ Å in mass-weighted distance, and give 0.90 eV to phonons, so the emission peaks at 1.43 eV. Of that relaxation, 0.20 eV is the correction for the cell's size, mostly for the ions' polarisation beyond it. The motion and its forces are only those within the cell. By the forces that set off that motion, the phonons' mean energy is 40 meV, and so the Huang–Rhys factor is 22. That makes the band 0.45 eV wide at half its height in the cold, and 0.56 eV at 300 K. The two states' parabolas cross 0.57 eV up, which is the classical barrier to capture without light. Any error in HSE06's gap passes into these energies. This capture is at the level (0/−1), 1.89 eV above the valence-band top and 2.34 eV below the conduction-band bottom. That isn't among the levels above, since the state at a charge of 0 misses being stable by 0.01 eV where it comes nearest. In that state the hole traps itself. 38% of its orbital is on one P, with 40% in all on three S, 6% on another P and 6% on one F nearby. The first P's 2 bonds to S, of 2.07 Å, shorten by 0.07 Å, and its bond to P, of 2.17 Å, lengthens by 0.02 Å. The P moves 0.25 Å relative to those neighbours. Farther out, one F at 2.95 Å moves most, by 0.48 Å.", "With the Fermi level at the valence-band top, the formation energy is 1.60 eV at a charge of 0. By these runs that charge is never stable.", "F₂ is taken as no richer than at 1000 K and 1 bar, and all else is at 0 K. With the Fermi level less than 0.30 eV above the valence-band top, or less than 0.74 eV below the conduction-band bottom, its energy is below zero, so it would form until it had pushed the Fermi level back.", "Only the nearest neighbours are listed, so longer bonds may be left out. HSE06 often makes so wide a gap too narrow, by a few tenths of an eV or, in the widest, by over 2 eV, so levels may lie further from one edge or both than is given, and one just inside the true gap may be missed. The edges' error also passes into the formation energies of charged states, and of those with a shallow or localised carrier."]}, "run_times": {"this_property": ["Our DFT code, r²SCAN single point (20 atoms, 24 k-points): 10 s on 4 vCPUs (AMD EPYC).", "Our DFT code, HSE06 single point with band energies (20 atoms, 12 k-points, bands at 3 k-points): 85 s on 16 vCPUs (AMD EPYC).", "Our DFT code, r²SCAN single point with band energies (20 atoms, 54 k-points, bands at 4 k-points): 8 s on 16 vCPUs (AMD EPYC).", "Our DFT code, r²SCAN DFPT Γ-point phonons, permittivity and Born charges with their ground state (20 atoms, 24 k-points, further k-points of its own for the field's response): 45 s on 16 vCPUs (AMD EPYC).", "pydefect, finite-size charge corrections, 36 runs: 2 to 3 s each on 4 vCPUs, summing to 75 s.", "Its runs, timed or not, include those on the perfect crystal, and any on an element, but not those behind its hull of competing phases."]}}